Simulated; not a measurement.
{"formula": "Ca2ScWO6", "space_group": "C2/m", "property": "a calculation that gave no result", "of": {"calculation": "magnetocrystalline anisotropy", "settings": {"functional": "r2SCAN", "self-consistent": false}}, "method": {"name": "magnetocrystalline anisotropy, for the crystal as relaxed in r²SCAN+U (U = 3 eV on W)", "program": "dft"}, "notes": ["The remaining notes are on the crystal's structure and ground state.", "The gap in r²SCAN+U may be too narrow, but a U on Mo or W can also open a gap in a crystal that is really a metal.", "The magnetic orders were compared without spin–orbit coupling, which is strong on W, and can change which is lowest.", "r²SCAN+U can choose the wrong magnetic order, or give one to a crystal that really has none.", "A U can give moments to a compound with one d electron that really has none, as it does the metal SrVO₃, and VO₂, whose ions really pair."], "caution": "The crystal's structure or ground state is in some doubt; see the notes after the results.", "structure": {"cell": {"a": 9.564, "b": 5.631, "c": 5.593, "beta": 125.75}, "sites": [["Ca", "4i", 0.2492, 0, 0.7742], ["Sc", "2a", 0, 0, 0], ["W", "2d", 0, 0.5, 0.5], ["O", "4i", 0.2645, 0, 0.3686], ["O", "8j", 0.059, 0.254, 0.805]], "relaxed_in": "r²SCAN+U (U = 3 eV on W)", "starting_structure": "a calculated one from the Alexandria database"}, "ground_state": {"method": "r²SCAN+U", "program": "dft", "energy_above_hull_meV_per_atom": 34, "magnetic_order": "antiferromagnetic"}, "notes_on_the_results": {"notes": ["The anisotropy is not settled, since second variation couldn't be solved, and self-consistent runs alone aren't made for an order of so low a symmetry. The finest k-mesh has 64 points, with a smearing of 0.05 eV.", "The remaining notes are on the crystal's structure and ground state.", "The lowest calculated mixture of competing phases rests on the fitted energy of W, with which that metal's compounds are usually off by 0.1 eV for each of its atoms, and seldom by over 0.3. Alloys and other metal-rich compounds of W are left out in r²SCAN+U, and one of them might lower the mixture."]}, "run_times": {"this_calculation": ["r²SCAN single point with force-theorem magnetic anisotropy, stopped by an error (20 atoms, 32 k-points, spin-polarised): 43 s on 16 vCPUs (AMD EPYC).", "r²SCAN single point, 2 runs (20 atoms, spin-polarised): 21 s (32 k-points) and 34 s (64 k-points) on 16 vCPUs (AMD EPYC).", "pymatgen, Ewald sums of magnetic dipoles: 1 s on 4 vCPUs (AMD EPYC).", "Together these used 26 vCPU-minutes."]}}